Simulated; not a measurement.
{"formula": "HfTa5Ru6", "space_group": "Cmmm", "property": "optical response and colour of a metal", "method": {"name": "r²SCAN", "program": "dft", "known_error": "In our tests on 21 metals, its reflectance near 633 nm missed the measured one by 4 percentage points in the median, but by 19 to 28 in copper, TiN and AuAl₂, and in an earlier test by 38 in VN."}, "notes": ["The spectrum is that of independent particles, without local fields or spin–orbit coupling. The free electrons' damping isn't calculated, but taken as 0.1 eV. The transitions between bands are smeared by 0.1 eV, and their lifetimes, which would smooth peaks and dips, are left out.", "A reflectance is a flat surface's at normal incidence, and the colour is that of its mirror reflection in daylight. They and ε are means over polarisations. The film is free-standing and has that mean ε, and the sunlight is AM1.5G. The sphere is far smaller than the wavelength, and a value for a range is a mean over photon energy. The dip is the lowest clear local minimum from 390 to 750 nm, and its place is only rough.", "The lowest plasmon is taken as the first energy at which ε₁ rises through zero with an ε₂ under 2, or under 5 if that zero is sharp. The strongest peak of energy loss can lie far higher. Over 8 eV ε₁ often grazes zero, so the plasmon can be many eV wide, and another zero could have counted. Its energy hasn't been tested against measurement."], "structure": {"cell": {"a": 4.363, "b": 13.075, "c": 6.713}, "sites": [["Hf", "2a", 0, 0, 0], ["Ta", "2d", 0, 0, 0.5], ["Ta", "4i", 0, 0.3262, 0], ["Ta", "4j", 0, 0.3347, 0.5], ["Ru", "4l", 0, 0.5, 0.2552], ["Ru", "8n", 0, 0.168, 0.2681]], "relaxed_in": "r²SCAN", "starting_structure": "a calculated one from the Alexandria database"}, "values": {"unscreened_plasma_energy_of_free_electrons_eV": 4.4, "least_unscreened_plasma_energy_over_polarisations_eV": 3.76, "polarisation_of_plasmon_and_onset": "along c", "lowest_plasmon_eV": 16.77, "interband_onset_eV": null, "reflectance_percent": {"450 nm": 55, "550 nm": 50, "633 nm": 49, "650 nm": 49}, "permittivity_at_633_nm": {"ε1": 8.7, "ε2": 21}, "dip_in_reflectance": {"wavelength_nm": 620, "reflectance_percent": 49}, "interband_ε2": {"0.5 eV": 93, "0.75 eV": 51, "1 eV": 33, "1.25 eV": 24, "1.5 eV": 21, "2 eV": 20, "3 eV": 26, "5 eV": 15}, "colour_CIELAB": {"L*": 76, "a*": 1, "b*": -4, "C*": 4}, "sunlight_absorbed_by_an_opaque_piece_percent": 42, "daylight_through_a_10_nm_film_percent": 19, "width_of_hyperbolic_range_eV": 0.0, "absorption_of_a_small_sphere_in_water_um2_per_um3": {"400 to 700 nm": 8.5, "700 to 1350 nm": 5.6}, "mean_interband_ε2_from_800_to_2500_nm": 39}, "ground_state": {"method": "r²SCAN", "program": "dft", "energy_above_hull_meV_per_atom": 75, "magnetic_order": "none"}, "notes_on_the_results": {"notes": ["The free electrons' plasma energy is 4.40 eV (4.0 along a, 3.8 along b and 5.3 along c). The plasmon is given for light polarised along c, where the crystal conducts best. That polarisation's ε₁ first rises through zero at 1.62 eV, but with an ε₂ of 15 that is too damped to count as a plasmon. The lowest zero that is sharp, or has little loss, is the plasmon at 16.77 eV.", "Up to 8 eV, the mean ε₂ of the transitions between bands has a local peak of 27 at 2.8 eV. For light polarised along c, the ε₂ of the transitions between bands is already over 1 at 0.3 eV, the lowest energy that is looked at, so no onset is given. A clear window, in which it stays under 1 just above the plasmon, is looked for only where the plasmon lies under 5 eV.", "At 633 nm, depending on the polarisation, it reflects 52% along a, 52% along b and 43% along c, a contrast of 9 points.", "The absorption of a small sphere of it in water has no strong, clear peak between 0.5 and 5 eV, but rises to 35 μm² per μm³ by 5 eV. The sphere's plasmon needs ε₁ near −3.5 and a small ε₂.", "From 3.00 eV to 3.95 eV, ε₁ is negative for one polarisation and positive for another, and that is the widest of several such stretches. But to count as hyperbolic it has to be larger in size than ε₂ in both, and no such range is 0.05 eV wide. Within that stretch it comes nearest at 3.71 eV, where ε is −2.9 + 21i along a, −2.9 + 20i along b and 3.6 + 25i along c."]}, "run_times": {"this_property": ["r²SCAN single point with independent-particle optics (12 atoms, 320 k-points, 80-point k-mesh for the optics, 214 bands, k·p interpolation between the k-points): 5.7 min on 4 vCPUs (Intel Xeon)."]}}